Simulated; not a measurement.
{"formula": "LaAlO3", "space_group": "I4/mcm", "property": "band gap under pressure", "method": {"name": "r²SCAN, from cells of slightly less and more volume with the shape and atoms relaxed, at 0 K", "program": "dft", "known_error": "In our tests of r²SCAN on nine mostly stiff crystals without moments, the gap's dE/d ln V was on average 1.0 eV from the measured one and its dE/dP 7 meV per GPa, though a soft crystal's error per GPa can be many times that."}, "notes": ["The remaining notes are on the crystal's structure and ground state.", "A measured crystal that otherwise matches it is reported with a distortion to a lower symmetry, which the calculated one lacks.", "The gap in r²SCAN is typically 20 to 30% too narrow, by our tests."], "caution": "Some of these results are doubtful; see the notes after them.", "structure": {"cell": {"a": 5.353, "c": 7.608}, "sites": [["La", "4b", 0, 0.5, 0.25], ["Al", "4c", 0, 0, 0], ["O", "4a", 0, 0, 0.25], ["O", "8h", 0.225, 0.725, 0]], "relaxed_in": "r²SCAN", "starting_structure": "a calculated one from the Materials Project"}, "values": {"gap_slope_with_pressure_meV_per_GPa": 5.7, "gap_slope_with_log_volume_eV": -1.16, "least_direct_gap_slope_with_log_volume_eV": -0.4, "hydrostatic_bulk_modulus_GPa": 203}, "measured": ["The measured bulk modulus is 190 GPa, for the crystal whose published structure has space group R-3c (quoted by Tsujimoto et al., Scientific Reports, 2016).", "Crystals usually soften as they warm, so a modulus that is measured at room temperature tends to lie below the true one at 0 K.", "Measured on LaAlO3 (rhombohedral perovskite, R-3c): bulk modulus 177 GPa (XRD).", "Measured on LaAlO3 (R-3c): bulk modulus 195.8 GPa (average of Carpenter et al.'s measured elastic constants)."], "ground_state": {"method": "r²SCAN", "program": "dft", "energy_above_hull_meV_per_atom": 0, "band_gap_eV": 4.06, "magnetic_order": "none"}, "notes_on_the_results": {"notes": ["With 2% less and more volume (steps of 0.02 in ln V), and the shape and atoms relaxed, the pressure changes by +4.24 and −3.89 GPa, which is a bulk modulus of 203 GPa. Each 1% of volume changes a by 0.33% and c by 0.34%.", "The r²SCAN gap changes by +25 meV when squeezed and by −22 meV when stretched, so dE/d ln V is −1.16 eV and dE/dP is 5.7 meV per GPa.", "The least direct gap changes by +8 meV when squeezed and by −8 meV when stretched, so its dE/d ln V is −0.40 eV and its dE/dP is 2.0 meV per GPa.", "Its elastic constants didn't settle whether the structure is mechanically stable, and these results are for it with its symmetry kept.", "A slope of under 1 eV in the volume is within the method's error, so even its sign is unsure."]}, "run_times": {"this_property": ["r²SCAN relaxation in a fixed cell, 5 runs (10 atoms, 7×7×7 k-mesh): from 8 s (1 step) to 15 s (3 steps) on 4 vCPUs (AMD EPYC), summing to 57 s.", "r²SCAN single point with band energies, 3 runs (10 atoms, bands at 43 k-points): from 5 s to 6 s (both of those: 75 k-points) on 4 vCPUs (AMD EPYC), summing to 17 s.", "Together these used 4.9 vCPU-minutes."]}}